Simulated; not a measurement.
{"molecule": "CrO2H2", "what": "The cross section and rate for the ionisation of dihydridodioxochromium by electrons, with its polarisability, in the gas", "formula": "H2CrO2", "about": "Each species is calculated as one molecule in vacuum, in its lowest form found. Molecules are chosen to fill series, and some have never been made.", "series": ["The ions of MO2H2, in the gas", "The ions of CrO2X2, in the gas"], "method": {"structure": "The lowest form found of the neutral, a singlet, from starts that the learned potential OrbMol-v2 proposed. It was relaxed in ωB97X-D3(BJ), in PySCF.", "cross_section": "The binary-encounter-Bethe (BEB) model of Kim and Rudd (Phys. Rev. A 50, 3954), a formula with no fitted constant, on the binding and kinetic energies of Hartree–Fock orbitals from PySCF 2.15.1. Those are in def2-TZVP. The level with the largest share (100%) of the orbital that ωB97X-D3(BJ)'s ion lacks is moved to ωB97M-V's vertical ionisation energy, as is any that lies above that, and the others keep Hartree–Fock's energies, which are often too deep. The rates depend strongly on those levels, so they're rougher than the peak. It's the total over all the ions that a collision gives, but leaves out excitation followed by autoionisation. Orbitals of like energies are listed together. Atoms beyond Ne have that basis uncontracted, and SBKJC core potentials, after Huo and Kim (Chem. Phys. Lett. 319, 576). Ionisation from those cores is left out.", "on_G₀W₀'s_levels": "The same sum, on ωB97X-D3(BJ)'s orbitals in that basis, with their binding energies from PySCF's G₀W₀ (density-fitted, by analytic continuation), and with no level moved. Each estimates a band of the photoelectron spectrum, without spin–orbit coupling, though beyond about 20 eV a real band often breaks up into satellites. Levels that DFT puts deeper than 40 eV only keep DFT's energies, and are marked so. A level's make-up is Löwdin's, in the free atoms' orbitals.", "dipole_and_polarisability": "ωB97M-V without its VV10 term, in PySCF, with all electrons in x2c-TZVPPall and diffuse functions. The polarisability is the electronic part alone, from the dipole in small static fields."}, "checks_against_measurements": ["On 1 measured peak cross section of a transition metal's compound, BEB on Hartree–Fock's levels is off by 0.30 Å² (2.0%), but that is too few to judge. BEB on G₀W₀'s levels is off by 9.7%.", "The rates, and the cross sections away from the peak, aren't checked.", "On 23 measured first photoelectron bands of transition metals' compounds (mostly closed shells), G₀W₀ is off by a mean of 0.25 eV (2.6%) and at most 0.7 eV, which passes the limit of 5% that was set beforehand. Their deeper levels aren't checked.", "On 16 measured polarisabilities (of hydrides, halides, three metallocenes and OsO4), ωB97M-V is off by a mean of 0.31 Å³ (3.6%), which passes the limit of 6% that was set beforehand, as do its trends. It had no case like this one, so this counts as unchecked."], "doubts": ["Some of these results are doubtful; see the notes after them."], "vertical_ionisation_energy_eV": {"ωB97M-V": 12.09, "PBE0-D3(BJ)": 11.98, "r²SCAN-D4": 12.04, "B2GP-PLYP-D3(BJ)": 14.3, "CCSD(T)": 12.46}, "Hartree–Fock_orbitals_[binding_eV,kinetic_eV,electrons]": [[13.8, 41.5, 2], [14.0, 64.9, 2, "moved to the ionisation energy"], [14.4, 35.7, 2], [15.5, 69.6, 4], [16.2, 86.7, 2], [17.3, 91.7, 2], [17.7, 77.6, 2], [35.1, 86.9, 4], [67.8, 84.7, 6], [103.1, 46.6, 2], [561.6, 794.7, 4]], "BEB_cross_section_Å²": {"15 eV": 0.25, "20 eV": 1.45, "30 eV": 3.48, "50 eV": 5.38, "70 eV": 6.05, "100 eV": 6.26, "200 eV": 5.5, "500 eV": 3.53, "1000 eV": 2.22}, "its_peak": {"eV": 98, "Å²": 6.26}, "BEB_rate_coefficient_for_Maxwellian_electrons_m³_per_s": {"kT = 2 eV": {"value": 4.1e-17, "with_the_methods'_highest_and_lowest_ionisation_energies": [2.5e-17, 4.3e-17]}, "kT = 3 eV": {"value": 5.3e-16, "with_the_methods'_highest_and_lowest_ionisation_energies": [3.9e-16, 5.4e-16]}, "kT = 5 eV": {"value": 5e-15, "with_the_methods'_highest_and_lowest_ionisation_energies": [4.1e-15, 5e-15]}, "kT = 10 eV": {"value": 3.3e-14, "with_the_methods'_highest_and_lowest_ionisation_energies": [3e-14, 3.3e-14]}}, "on_G₀W₀'s_levels": {"G₀W₀_levels_[binding_eV,kinetic_eV,electrons,make-up]": [[12.4, 67.5, 2, "98% O 2p"], [12.7, 44.4, 2, "50% H 1s, 37% O 2p"], [13.2, 38.1, 2, "42% H 1s, 38% O 2p"], [14.0, 76.7, 2, "48% O 2p, 30% Cr 3d"], [14.0, 85.5, 2, "49% Cr 3d, 43% O 2p"], [14.5, 80.0, 2, "60% O 2p, 38% Cr 3d"], [15.2, 95.7, 2, "59% O 2p, 32% Cr 3d"], [15.5, 82.2, 2, "57% O 2p, 37% Cr 3d"], [29.5, 88.9, 4, "85% O 2s"], [57.5, 83.4, 6, "97% Cr 3p", "DFT's"], [87.5, 45.8, 2, "96% Cr 3s", "DFT's"], [525.0, 793.9, 4, "100% O 1s", "DFT's"]], "BEB_cross_section_Å²": {"15 eV": 0.463, "20 eV": 2.0, "30 eV": 4.17, "50 eV": 6.22, "70 eV": 6.93, "100 eV": 7.13, "200 eV": 6.22, "500 eV": 3.97, "1000 eV": 2.5}, "its_peak": {"eV": 96, "Å²": 7.13}, "BEB_rate_coefficient_for_Maxwellian_electrons_m³_per_s": {"kT = 2 eV": 6.4e-17, "kT = 3 eV": 7.7e-16, "kT = 5 eV": 6.6e-15, "kT = 10 eV": 4.1e-14}, "agreement": "Its first level, at 12.39 eV, is 2% above ωB97M-V's vertical ionisation energy. Its peak is 14% above that on Hartree–Fock's levels, and its rate at kT = 3 eV is 44% above theirs."}, "in_ωB97M-V": {"dipole_moment_D": 2.08, "mean_polarisability_Å³": 6.2}, "atoms_in_ωB97X-D3(BJ)_Å": "Cr 0.000 0.000 0.000; O -0.200 1.091 -1.058; O 0.781 0.516 1.214; H 0.938 -1.062 -0.671; H -1.438 -0.321 0.538", "notes_on_the_results": {"doubts": ["ωB97M-V is 0.36 eV from CCSD(T) for the vertical ionisation energy, so the main value is unsure.", "The double hybrid lies 2.21 eV outside the other functionals' range for the vertical ionisation energy. Either side may be wrong, as where one determinant describes a species badly.", "In the reference determinant of CCSD(T), CrO2H2⁺ at the neutral's structure is a mixture of spins (⟨S²⟩ is 1.18, against 0.75 for a pure doublet), which makes CCSD(T) and B2GP-PLYP-D3(BJ) less sure."]}, "run_times": ["ωB97X-D3(BJ) relaxations of a neutral species, with its vibrations, and its single points in four functionals and with spin–orbit coupling, and its ions at that structure, its Hartree–Fock orbitals and its dipole in small fields, in PySCF (5 atoms): 293 s on 4 vCPUs (AMD EPYC).", "ωB97X-D3(BJ) single points of a neutral and its cation, with the neutral's Hartree–Fock orbitals and G0W0 levels, in PySCF (5 atoms): 33 s on 4 vCPUs (AMD EPYC)."]}